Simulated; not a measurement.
{"formula": "SmBi2O4Br", "space_group": "P4/mmm", "property": "electronic permittivity and Born charges", "method": {"name": "HSE06 perturbation theory, with the ions held, on the structure from r²SCAN", "program": "our DFT code", "known_error": "In our tests of HSE06 on 19 crystals without moments, the electronic permittivity was typically 2% from the measured one, and at worst 35% too low, but no tested crystal had 4f in the core."}, "notes": ["The indices and the reflectance, at normal incidence, hold well below the gap and above the vibrations, and the polarisability is by Clausius and Mossotti's relation. A single permittivity is a mean over directions, and the single index and the reflectance follow from the mean electronic permittivity. The principal indices are listed lowest first, and the birefringence is their spread.", "Tensors have x along a and y in the plane of a and b, and a Born tensor is that of the atom at its site's listed position, with a row for each direction of the field.", "The structure's stability wasn't tested in HSE06.", "The values leave out spin–orbit coupling.", "The remaining notes are on the crystal's structure and ground state.", "Sm is calculated as trivalent, with its 4f electrons held in the core, so their moment and levels are left out. Its PAW file is pslibrary's, regenerated with an added f projector that was set by agreement with VASP.", "Sm's empty 4f level may really lie below the conduction band, and narrow the gap.", "The gap in r²SCAN is typically 20 to 30% too narrow, by our tests.", "With spin–orbit coupling a gap in r²SCAN is usually too narrow, so it needn't be nearer the real one than the gap without.", "The ground state's values with spin–orbit coupling are our DFT code's without it, plus the changes that VASP finds in r²SCAN, since our DFT code can't add it with our PAW files that hold 4f electrons in the core."], "caution": "The crystal's structure or ground state is in some doubt; see the notes after the results.", "values": {"electronic_permittivity": 5.17, "refractive_index": 2.27, "principal_refractive_indices": [2.157, 2.329, 2.329], "birefringence": 0.172, "reflectance_below_the_gap": 0.151, "electronic_polarisability_Å3_per_formula_unit": 19.8, "electronic_permittivity_tensor": [[5.43, 0, 0], [0, 5.43, 0], [0, 0, 4.65]], "born_charges_e": [{"site": "Sm", "mean": 4.25, "tensor": [[3.74, 0, 0], [0, 3.74, 0], [0, 0, 5.27]]}, {"site": "Bi", "mean": 4.38, "tensor": [[5.17, 0, 0], [0, 5.17, 0], [0, 0, 2.8]]}, {"site": "O", "mean": -2.8, "tensor": [[-3.93, 0, 0], [0, -2.19, 0], [0, 0, -2.27]]}, {"site": "Br", "mean": -1.83, "tensor": [[-1.85, 0, 0], [0, -1.85, 0], [0, 0, -1.78]]}]}, "structure": {"cell": {"a": 3.919, "c": 9.304}, "sites": [["Sm", "1a", 0, 0, 0], ["Bi", "2h", 0.5, 0.5, 0.2703], ["O", "4i", 0, 0.5, 0.1538], ["Br", "1b", 0, 0, 0.5]], "relaxed_in": "r²SCAN", "starting_structure": "a measured one from the Crystallography Open Database"}, "ground_state": {"method": "r²SCAN", "program": "our DFT code", "energy_above_hull_meV_per_atom": 0, "magnetic_order_without_4f_moments": "none"}, "notes_on_the_results": {"notes": ["The remaining notes are on the crystal's structure and ground state.", "The ground state's band edges weren't searched for again with spin–orbit coupling, so its gap with that may be too wide."]}, "run_times": {"this_property": ["Our DFT code, HSE06 single point (8 atoms, 32 k-points): 22 s on 16 vCPUs (AMD EPYC).", "Our DFT code, HSE06 DFPT permittivity and Born charges with their ground state (8 atoms, 32 k-points, 128-point k-mesh for the field's response in a reduced basis, 400-point k-mesh for the sum of the electric susceptibility, 18-point k-mesh for the exact exchange in that response): 7.8 min on 32 vCPUs (AMD EPYC).", "Together these used 4.3 vCPU-hours."]}}